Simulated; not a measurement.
{"formula": "MgSnSb", "space_group": "Cm", "property": "Bader charges", "method": {"name": "r²SCAN+rVV10, with Bader's analysis of the density", "program": "our DFT code", "known_error": "In our tests on over 100 crystals, our DFT code's and VASP's mean charges of an element differed by 0.01 e in the median, and by about 0.3 e at most, in perchlorates, where our DFT code's match a calculation with all the electrons."}, "notes": ["A Bader charge is not an oxidation state: in a salt it's usually smaller, and in an alloy it also counts how the atoms share the space.", "Our own script averages the atoms' charges, and gives any maximum of the density on a bond between two like atoms of a non-metal or metalloid to those atoms.", "Electrons between the atoms, as in an electride, count as an atom's unless the density has a maximum there.", "The values leave out spin–orbit coupling."], "caution": "The crystal's structure or ground state is in some doubt; see the notes after the results.", "values": {"mean_charges_e": {"Mg": 1.53, "Sn": 0.11, "Sb": -1.65}, "mean_basin_volumes_Å3": {"Mg": 8.3, "Sn": 34.3, "Sb": 53.1}}, "structure": {"cell": {"a": 8.033, "b": 4.873, "c": 9.88, "beta": 98.04}, "sites": [["Mg", "2a", 0, 0, 0], ["Mg", "2a", 0.4587, 0, 0.7641], ["Sn", "2a", 0.4612, 0, 0.3377], ["Sn", "2a", 0.8148, 0, 0.4288], ["Sb", "2a", 0.3523, 0, 0.0537], ["Sb", "2a", 0.7936, 0, 0.7127]], "relaxed_in": "r²SCAN+rVV10", "starting_structure": "a calculated one from the Alexandria database"}, "ground_state": {"method": "r²SCAN+rVV10", "program": "our DFT code", "energy_above_hull_meV_per_atom": 77, "magnetic_order": "none"}, "notes_on_the_results": {"notes": ["The remaining notes are on the crystal's structure and ground state.", "The crystal's relaxation began in space group P1 with 6 atoms in the primitive cell, and ended within 0.03 Å of the higher symmetry of space group Cm.", "The ground state's bands, in r²SCAN+rVV10, touch or overlap only slightly, and that functional can close a real gap."]}, "run_times": {"this_property": ["Our DFT code, r²SCAN+rVV10 single point with Bader charges (6 atoms, 480 k-points): 25 s on 16 vCPUs (AMD EPYC)."]}}